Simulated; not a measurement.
{"property": "segregation of a dopant, solute or vacancy to a planar fault", "host": "Pt", "host_structure": "fcc", "fault": "coherent twin boundary on (1 1 1)", "guest": "As on a site of Pt", "series": ["Guests on sites of Pt at the coherent twin boundary on (1 1 1) in fcc Pt"], "definition": "A segregation energy is that of the cell with the guest at a site, less that with it at the reference, 9.1 Å from the fault's middle. A negative one means that the fault binds the guest.", "method": "r²SCAN, with plane waves and PAW, in a fixed periodic cell of 192 sites, in which the faults lie 18 Å apart and the guest 9.7 Å from its images. The learned potential PET-MAD, which knows no charge, relaxed 15 starts, with the guest or its neighbours pushed off each site. r²SCAN relaxed every atom, from each ideal site and from a form off it, keeping each start's symmetry. The plane waves faded out smoothly about a cutoff of 570 eV, with Gaussian smearing of 0.2 eV, and energies are taken to zero width. It was relaxed on 4×4×1 k-points, and its energy is on 7×7×2. The DFT code's search for lower electronic states ran on each final structure, on the coarser mesh, and included magnetic ones. PBEsol and RPBE repeated the main sites as single points on r²SCAN's structures, at 330 and 330 eV. The structures were scaled by 0.994 for PBEsol and 1.013 for RPBE, which brings the pure host to that functional's own volume. There is no spin–orbit coupling, and no vibration or temperature. Neighbours are listed out to 3.40 Å, or to 1.22 times the nearest one's distance if that is more.", "known_errors": "No segregation energy has been checked directly. The changes that they imply in an intrinsic fault's energy missed their check against four measured alloys of Cu and Ag, with 5 to 10% of solute: all fell, as measured, but the median error was 75% (8 mJ/m²), and the three of Cu fell too far. Wider or longer cells, or denser k-meshes, moved the energies of ten substitutional solutes in nonmagnetic elemental metals by 0.005 eV (5%) on average, and at most by 0.02. Larger cells weren't tried in compounds. A search with three times the starts and no symmetry changed one of 13 cases drawn at random, none of them an interstitial, by over 0.01 eV. That was Ni in TiN, by 0.06, which can leave its site in several directions. A metal's expansion is an estimate, corrected by the finer mesh's stress and a guessed stiffness, and can differ by 0.05 Å from its relaxed structure's.", "segregation_energy_on_the_site_nearest_the_fault's_middle_eV": {"r2SCAN": -0.095, "PBEsol": -0.048, "RPBE": -0.069}, "agreement": "The methods agree on the sign. They span 0.047, or 67% of their mean size.", "sites": [{"height_ang": 0.0, "segregation_energy_eV": {"r2SCAN": -0.095, "PBEsol": -0.048, "RPBE": -0.069}, "r2SCAN": {"without_the_guest": {"stacking": "hexagonal", "neighbours_ang": "6 Pt at 2.787, 6 Pt at 2.808", "bader_charge_e": -0.01}, "neighbours_ang": "4 Pt at 2.616, 2 Pt at 2.703, 4 Pt at 2.903, 2 Pt at 3.057", "move_off_the_site_ang": 0.29, "bader_charge_e": 0.51, "segregation_on_the_coarser_mesh_eV": -0.094}}, {"height_ang": -2.3, "segregation_energy_eV": {"r2SCAN": -0.077, "PBEsol": -0.065, "RPBE": -0.072}, "r2SCAN": {"without_the_guest": {"stacking": "cubic", "neighbours_ang": "9 Pt at 2.786, 3 Pt at 2.808", "bader_charge_e": 0.0}, "neighbours_ang": "3 Pt at 2.606, 3 Pt at 2.786, 3 Pt at 2.793, 2 Pt at 3.013, 1 Pt at 3.016", "move_off_the_site_ang": 0.29, "bader_charge_e": 0.52, "segregation_on_the_coarser_mesh_eV": -0.074}}, {"height_ang": -4.57, "segregation_energy_eV": {"r2SCAN": -0.014}, "r2SCAN": {"without_the_guest": {"stacking": "cubic", "neighbours_ang": "12 Pt at 2.786", "bader_charge_e": 0.0}, "neighbours_ang": "3 Pt at 2.608, 6 Pt at 2.785, 3 Pt at 2.969", "move_off_the_site_ang": 0.23, "bader_charge_e": 0.52, "segregation_on_the_coarser_mesh_eV": -0.023}}, {"height_ang": -6.85, "segregation_energy_eV": {"r2SCAN": 0.005}, "r2SCAN": {"without_the_guest": {"stacking": "cubic", "neighbours_ang": "12 Pt at 2.787", "bader_charge_e": 0.0}, "neighbours_ang": "3 Pt at 2.656, 2 Pt at 2.777, 4 Pt at 2.784, 1 Pt at 2.903, 2 Pt at 2.908", "move_off_the_site_ang": 0.16, "bader_charge_e": 0.51, "segregation_on_the_coarser_mesh_eV": 0.002}}, {"height_ang": -9.12, "role": "the reference", "stands_at_eV": 0.0, "r2SCAN": {"without_the_guest": {"stacking": "cubic", "neighbours_ang": "12 Pt at 2.787", "bader_charge_e": 0.0}, "neighbours_ang": "2 Pt at 2.655, 1 Pt at 2.661, 1 Pt at 2.770, 2 Pt at 2.776, 2 Pt at 2.787, 1 Pt at 2.793, 1 Pt at 2.904, 1 Pt at 2.910, 1 Pt at 2.916", "move_off_the_site_ang": 0.16, "bader_charge_e": 0.51}}], "change_in_the_fault's_energy_for_each_percent_of_those_sites_mJ_per_m2": {"about": "It's an estimate for dilute guests spread at random, with no segregation. One part sums the energies on the 5 atomic planes of Pt nearest the fault, and is uncertain by about 0.6, from the reference alone. The other is from the fault's own stress, as each per cent changes the lattice by +0.024%, taken as alike along all axes.", "r2SCAN": -6.1, "its_parts": {"from_the_sites": -6.6, "from_the_lattice": 0.5}}, "relaxation_volume_at_the_reference_from_the_cell's_pressure_r2SCAN_ang3": 1.1, "clean_fault_r2SCAN": {"energy_mJ_per_m2": 163, "expansion_along_the_normal_ang": 0.04, "volume_for_each_site_ang3": 15.34}, "perfect_crystal_r2SCAN": {"space_group": "Fm-3m (225)", "unstrained_cell_to_which_the_indices_refer": {"a_ang": 3.942, "b_ang": 3.942, "c_ang": 3.942, "alpha": 90.0, "beta": 90.0, "gamma": 90.0}, "bulk_modulus_at_fixed_shape_and_sites_GPa": 271}, "structures_r2SCAN": {"about": "The atoms are those nearest the guest, in Å from it, with z along the fault's normal.", "cell_ang": [[8.361, -4.827, 0.0], [0.0, 9.655, 0.0], [0.0, 0.0, 36.49]], "at_a_height_of_0.0_ang": ["As 0.000 0.000 0.000", "Pt 0.000 -1.298 -2.270", "Pt 0.000 -1.298 2.270", "Pt -1.421 -2.198 0.000", "Pt 1.421 -2.198 0.000", "Pt 2.688 0.287 0.000", "Pt -2.688 0.287 0.000", "Pt -1.390 1.111 -2.293", "Pt -1.390 1.111 2.293", "Pt 1.390 1.111 -2.293", "Pt 1.390 1.111 2.293", "Pt 1.382 2.727 0.000", "Pt -1.382 2.727 0.000", "Pt -2.794 -1.316 -2.298", "Pt -2.794 -1.316 2.298", "Pt 2.794 -1.316 -2.298", "Pt 2.794 -1.316 2.298", "Pt 0.000 3.514 -2.300", "Pt 0.000 3.514 2.300", "Pt 0.000 -4.555 0.000", "Pt -1.399 -3.732 -2.306", "Pt -1.399 -3.732 2.306", "Pt 1.399 -3.732 -2.306", "Pt 1.399 -3.732 2.306", "Pt -1.393 -0.506 -4.563", "Pt -1.393 -0.506 4.563", "Pt 1.393 -0.506 -4.563", "Pt 1.393 -0.506 4.563", "Pt 4.170 1.092 -2.305", "Pt 4.170 1.092 2.305"], "at_the_reference": ["As 0.000 0.000 0.000", "Pt -1.385 -0.806 2.114", "Pt 0.011 1.611 2.112", "Pt 1.406 -0.805 2.111", "Pt -2.765 0.003 -0.166", "Pt -1.374 -2.406 -0.167", "Pt -1.379 2.403 -0.166", "Pt 1.402 2.402 -0.167", "Pt 1.398 -2.406 -0.167", "Pt 2.788 0.003 -0.167", "Pt -1.372 0.799 -2.431", "Pt 0.013 -1.599 -2.431", "Pt 1.397 0.799 -2.431", "Pt -2.786 1.615 2.115", "Pt 0.011 -3.230 2.115", "Pt 2.807 1.614 2.114", "Pt -2.776 -1.610 -2.437", "Pt 0.012 3.219 -2.437", "Pt 2.800 -1.610 -2.437", "Pt -1.385 0.806 4.389", "Pt 0.011 -1.611 4.389", "Pt 1.405 0.805 4.388", "Pt -4.164 -0.798 2.117", "Pt -2.767 -3.217 2.117", "Pt -1.386 4.014 2.117", "Pt 1.408 4.014 2.116", "Pt 2.789 -3.217 2.116", "Pt -4.166 -2.412 -0.162", "Pt -4.173 2.415 -0.162", "Pt 0.011 -4.831 -0.162"]}, "run_times": ["r²SCAN relaxation of the perfect crystal, in the DFT code (1 atoms): 16 s on 8 vCPUs (AMD EPYC).", "r²SCAN relaxation of a fault, with single points of it and of the perfect crystal, in the DFT code, in which at least one calculation stopped for want of memory (16 atoms): 1,510 s on 16 vCPUs (Intel Xeon).", "a search of a guest's sites and forms on the learned potential PET-MAD (192 atoms): 106 s on 16 vCPUs (AMD EPYC).", "r²SCAN runs of the wide cell without a guest, in the DFT code (192 atoms): 180 s on 16 vCPUs (AMD EPYC 9755).", "r²SCAN runs of the wide cell without a guest, in the DFT code (192 atoms): 38 s on one H100.", "r²SCAN relaxation and single point of a guest at one site, in the DFT code, 8 runs (192 atoms): 98 to 270 s each on one H100.", "r²SCAN relaxation and single point of a guest at one site, in the DFT code, 2 runs (192 atoms): 2,246 to 6,351 s each on 32 vCPUs (AMD EPYC, Intel Xeon).", "PBEsol search for the perfect crystal's volume, in the DFT code (1 atoms): 5 s on 8 vCPUs (AMD EPYC).", "PBEsol single points on r²SCAN's structures, in the DFT code, 2 runs (192 atoms): 53 s each on one H100.", "PBEsol single points on r²SCAN's structures, in the DFT code (192 atoms): 1,490 s on 16 vCPUs (Intel Xeon).", "RPBE search for the perfect crystal's volume, in the DFT code (1 atoms): 5 s on 8 vCPUs (AMD EPYC).", "RPBE single points on r²SCAN's structures, in the DFT code, 2 runs (192 atoms): 54 to 55 s each on one H100.", "RPBE single points on r²SCAN's structures, in the DFT code (192 atoms): 1,667 s on 16 vCPUs (Intel Xeon)."]}